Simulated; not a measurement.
{"formula": "Mn5Co6Al", "space_group": "Cmmm", "property": "plasma frequency and Fermi velocity", "method": {"name": "r²SCAN", "program": "The DFT code and BoltzTraP2 26.3.1", "known_error": "In our tests on 28 metals, its plasma frequencies missed the measured ones by 13% in the median and were mostly too high, most of all in the magnets Fe and FeSn, at 1.7 and 2.6 times the measured."}, "notes": ["BoltzTraP2 interpolated the bands from 4632 irreducible k-points. The sums over the Fermi surface are at 300 K, without spin–orbit coupling. The plasma frequency is Drude's, unscreened. All electrons are taken to have one mean free path λ, which isn't calculated. Correlations that make electrons heavier are left out.", "These are the figures of the magnetic order that is given, and can change much with that order.", "The remaining notes are on the crystal's structure and ground state.", "r²SCAN puts the magnetic metals Cr, Fe and Co too low in energy beside many of their compounds, so one that has been made can seem unstable, most of all where that element is among its competing phases.", "r²SCAN can give a metal moments that are too large, or that the real one lacks, and can choose the wrong order."], "structure": {"cell": {"a": 4.005, "b": 12.028, "c": 5.683}, "sites": [["Mn", "2a", 0, 0, 0], ["Mn", "4i", 0, 0.3335, 0], ["Mn", "4j", 0, 0.3354, 0.5], ["Co", "4l", 0, 0.5, 0.244], ["Co", "8n", 0, 0.1682, 0.2484], ["Al", "2d", 0, 0, 0.5]], "relaxed_in": "r²SCAN", "starting_structure": "a calculated one from the Alexandria database"}, "values": {"plasma_frequency_eV": 2.89, "rms_fermi_velocity_1e5_m_per_s": 2.52, "resistivity_times_mean_free_path_1e-16_ohm_m2": 17.1, "lowest_plasma_frequency_eV": 2.7, "highest_plasma_frequency_eV": 3.13, "resistivity_times_mean_free_path_along_best_axis_1e-16_ohm_m2": 14.9, "resistivity_times_mean_free_path_along_worst_axis_1e-16_ohm_m2": 18.6, "spin_polarisation_of_current_percent": 99}, "ground_state": {"method": "r²SCAN", "program": "dft", "energy_above_hull_meV_per_atom": 50, "magnetic_order": "ferromagnetic"}, "notes_on_the_results": {"notes": ["The plasma frequency is 3.13 eV along a, 2.82 along c and 2.70 along b, with a root mean square of 2.89.", "The resistivity times λ is 14.9 × 10⁻¹⁶ Ω m² along a, 18.4 along b and 18.6 along c, with a harmonic mean of 17.1.", "The mean plasma frequency is 2.88 eV for the majority spin and 0.22 eV for the minority spin, which add in squares. In these sums the two spins have 0.56 and 0.01 states per eV and atom, with root-mean-square velocities of 2.54 and 1.33 × 10⁵ m/s. With one relaxation time, the current's spin polarisation is 99%, in favour of the majority spin."]}, "run_times": {"this_property": ["r²SCAN single point with band energies, 27 runs (12 atoms, 576 k-points, spin-polarised): from 22 s (bands at 102 k-points) to 45 s (bands at 331 k-points) on 16 vCPUs (AMD EPYC), summing to 16 min.", "BoltzTraP2, band interpolation and Boltzmann transport, 4 runs (12 atoms, 19 bands): from 6 s (102 irreducible k-points) to 22 s (1,672 irreducible k-points) on 4 vCPUs (AMD EPYC), summing to 44 s.", "BoltzTraP2, band interpolation and Boltzmann transport (12 atoms, 19 bands, 4,632 irreducible k-points): 82 s on 32 vCPUs (Intel Xeon).", "Together these used 5.1 vCPU-hours."]}}